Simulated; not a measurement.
{"formula": "NaPbB5O9", "space_group": "P2_1/c", "property": "point defect", "of": {"defect": "Dy on Na's site"}, "method": {"name": "HSE06 supercell at one k-point, with the atoms held where r²SCAN left them after a search in PBEsol, and corrected for its size, with the 4f electrons of Dy held in the core, as many as Dy³⁺ has", "program": "VASP 6.6.1, with our DFT code for the band gap and the permittivities, and pydefect 0.10.1 for the correction", "known_error": "This sort of defect wasn't checked systematically, but donors' levels deeper than 0.1 eV were 0.3 eV from measured ones on average, and anion vacancies' 0.5 eV; any level at which the 4f shell of Dy gains or loses an electron is missing, and so is any charge that needs one."}, "notes": ["Charges from +2 to 0 were calculated, in a supercell of 128 atoms whose images lie 9.4 Å apart. There, at one mean-value k-point, away from Γ, VASP relaxed eleven defect structures with PBEsol, and then, with r²SCAN, the best at each charge that the defect held. A relaxation stops, often at its first step in the second functional, once it is predicted to gain under 4 meV more in the first or 8 meV in the second, and that gain is counted. One that runs out of steps may have up to 50 meV left. The size correction (after Kumagai and Oba) uses a static permittivity of 6.2 to 10.6 by axis.", "Only the nearest neighbours are listed, so longer bonds may be left out.", "The remaining notes are on the crystal's structure and ground state.", "The gap in r²SCAN is typically 20 to 30% too narrow, by our tests.", "With spin–orbit coupling a gap in r²SCAN is usually too narrow, so it needn't be nearer the real one than the gap without."], "caution": "Some of these results are doubtful; see the notes after them.", "values": {"host_band_gap_eV": 5.95, "stable_charges": [2, 1, 0], "further_charges_may_be_stable": true, "transition_levels": [{"charges": "+2/+1", "above_valence_band_eV": 4.61, "below_conduction_band_eV": 1.34}, {"charges": "+1/0", "above_valence_band_eV": 4.81, "below_conduction_band_eV": 1.14}]}, "structure": {"cell": {"a": 6.525, "b": 13.067, "c": 8.594, "beta": 104.74}, "sites": [["Na", "4e", 0.0351, 0.0886, 0.3704], ["Pb", "4e", 0.4107, 0.7112, 0.4442], ["B", "4e", 0.0449, 0.1516, 0.8535], ["B", "4e", 0.0806, 0.2455, 0.1178], ["B", "4e", 0.2934, 0.5516, 0.7538], ["B", "4e", 0.3349, 0.1129, 0.7257], ["B", "4e", 0.4105, 0.562, 0.1314], ["O", "4e", 0.0044, 0.6733, 0.4933], ["O", "4e", 0.0107, 0.7436, 0.7556], ["O", "4e", 0.0828, 0.5636, 0.7211], ["O", "4e", 0.2463, 0.1934, 0.6024], ["O", "4e", 0.267, 0.1287, 0.8706], ["O", "4e", 0.2722, 0.0139, 0.6492], ["O", "4e", 0.3334, 0.6526, 0.0731], ["O", "4e", 0.3715, 0.0426, 0.3181], ["O", "4e", 0.4309, 0.6264, 0.7312]], "relaxed_in": "r²SCAN", "starting_structure": "a measured one from the Crystallography Open Database"}, "ground_state": {"method": "r²SCAN", "program": "our DFT code", "energy_above_hull_meV_per_atom": 0, "magnetic_order": "none"}, "notes_on_the_results": {"notes": ["VASP then ran HSE06 on three of the defect's structures and on the perfect cell, with the atoms held. Those are the states that were stable in r²SCAN or might become so, and the hybrid hasn't tested any other charge. The valence-band top is the perfect cell's highest level, moved by r²SCAN's step from its k-point to the true top, and the gap of 5.9 eV is HSE06's by our DFT code. These values leave out spin–orbit coupling, which narrows the ground state's gap by 0.43 eV.", "As the Fermi level rises through the gap, the defect's charge goes from +2 to +1, then 0. (+2/+1) lies 4.61 eV above the valence-band top and 1.34 eV below the conduction-band bottom. (+1/0) lies 4.81 eV above the valence-band top and 1.14 eV below the conduction-band bottom. No negative state was found to be stable in the gap.", "Counting from the valence-band top, the study from r²SCAN's energies, in the same gap, has (+2/+1) at 4.55 eV; (+1/0) at 4.81 eV.", "At a charge of +2, it has 7 O at 2.28 to 2.45 Å and 1 B at 2.87 Å, where Na had 7 O at 2.38 to 2.70 Å and 1 B at 2.84 Å. At a charge of +1, with one unpaired electron and 74% of the atoms' spin on one Pb and one Dy, it has 7 O at 2.28 to 2.70 Å and 2 B at 2.72 to 2.90 Å, where Na had 7 O at 2.38 to 2.70 Å and 1 B at 2.84 Å. At a charge of 0, it has 7 O at 2.26 to 2.69 Å and 2 B at 2.55 to 2.94 Å, where Na had 7 O at 2.38 to 2.70 Å and 1 B at 2.84 Å.", "The 4f electrons of Dy are held in the core, so any band edge, level or trapping that they would bring is left out. No run was made at a negative charge, since the search stops where PBEsol shows no level of the defect's own for more electrons, so such a state isn't ruled out.", "The charge +1 is stable by only 0.10 eV, which is within this method's error, so it may not be stable at all. In such a compound of Pb, HSE06's gap may be too wide as well as too narrow, and the levels' depths err with it.", "The remaining notes are on the crystal's structure and ground state.", "The ground state's band edges weren't searched for again with spin–orbit coupling, so its gap with that may be too wide."]}, "run_times": {"this_property": ["Our DFT code, r²SCAN single point (64 atoms, 20 k-points): 11 s on 16 vCPUs (AMD EPYC).", "Our DFT code, HSE06 single point with band energies (64 atoms, 8 k-points, bands at 1 k-point): 4.0 min on 32 vCPUs (AMD EPYC).", "Our DFT code, r²SCAN single point with band energies (64 atoms, 45 k-points, bands at 4 k-points): 17 s on 16 vCPUs (AMD EPYC).", "Our DFT code, r²SCAN DFPT Γ-point phonons, permittivity and Born charges with their ground state (64 atoms, 20 k-points, further k-points of its own for the field's response): 5.8 min on 16 vCPUs (AMD EPYC).", "pydefect, finite-size charge corrections, 10 runs: 2 to 3 s each on 4 vCPUs, summing to 28 s.", "Its runs, timed or not, include those on the perfect crystal, and the semilocal search for the defect's structures."]}}